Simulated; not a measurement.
{"formula": "GdAsS", "space_group": "Pnma", "property": "orbital make-up of the electronic states", "method": {"name": "r²SCAN, with Löwdin's projections of the states", "program": "our DFT code", "known_error": "In our tests on 61 crystals, our DFT code and VASP agreed within 0.05 eV on a centre and 1 point on a share nine times in ten, but another choice of orbitals often changes a share by 10 to 60% of itself, and typically moves a centre by 0.1 eV, or by 0.3 for an early metal's d and 0.7 for a metal's p."}, "notes": ["Our DFT code projects the states on free atoms' orbitals, made orthogonal by Löwdin's method, and our own script averages over energy, so counts and shares are approximate.", "A shell's centre is the mean energy of the middle 80% of its filled states, over all its element's atoms, and its marks are the means around their 10% and 90% points. Its count includes its share of the bonds, so a formally empty shell has one too.", "r²SCAN puts Gd's filled 4f states about 3 eV too high, and its empty ones too low.", "Energies are from the Fermi level, and states are counted down to −12 eV, or −17 for Gd 5d, As 4s, As 4p and S 3p. A shell may have gaps between its marks, so its centre is a mean and needn't be a level. Weight in a distant band can pull a mark far out, and the centre too.", "Densities of states are of both spins, and are converged to about 5%, except beside narrow peaks and in dips. Those at the Fermi level are averaged over about 0.1 eV, so beside a steep edge they take in its tail.", "The rest of the states lies in shells that aren't named, such as most elements' outer s, or in no orbital, as between the atoms. Most metals' empty p shells aren't projected on, so their neighbours' counts and shares take in part of that weight.", "The d shell of Gd is wide enough to take in part of the neighbours' states, so its weight in the filled states and at the Fermi level can be too high.", "These states are calculated without spin–orbit coupling, which would split Gd 4f.", "The remaining notes are on the crystal's structure and ground state.", "r²SCAN can choose the wrong magnetic order in a metal."], "caution": "The crystal's structure or ground state is in some doubt; see the notes after the results.", "structure": {"cell": {"a": 17.126, "b": 3.844, "c": 3.894}, "sites": [["Gd", "4c", 0.1459, 0.25, 0.2344], ["As", "4c", 0.0018, 0.25, 0.7114], ["S", "4c", 0.3134, 0.25, 0.2371]], "relaxed_in": "r²SCAN", "starting_structure": "a calculated one from the Materials Project"}, "values": {"filled_shells": {"Gd 5d": {"electrons_per_atom": 1.9, "centre_eV": null, "lower_mark_eV": null, "upper_mark_eV": -1.3}, "Gd 4f": {"electrons_per_atom": 7.1, "centre_eV": -5.29, "lower_mark_eV": -5.4, "upper_mark_eV": -5.2}, "As 4s": {"electrons_per_atom": 1.7, "centre_eV": -10.86, "lower_mark_eV": -13.5, "upper_mark_eV": -5.3}, "As 4p": {"electrons_per_atom": 3.4, "centre_eV": null, "lower_mark_eV": null, "upper_mark_eV": -1.1}, "S 3p": {"electrons_per_atom": 4.7, "centre_eV": -3.24, "lower_mark_eV": -4.8, "upper_mark_eV": -1.7}}, "states_at_the_fermi_level_per_eV_per_atom": 0.002, "mean_states_per_eV_per_atom_in_ranges_from_the_fermi_level": {"−1.5 to 0 eV": 0.28, "−0.3 to 0 eV": 0.003, "0 to 0.3 eV": 0.023, "0 to 1.5 eV": 0.18}, "shares_at_the_fermi_level_percent": {"As 4p": 46, "Gd 5d": 28, "As 4s": 13, "S 3p": 4, "Gd 4f": 4, "the rest": 4}, "states_at_the_fermi_level_per_eV_per_atom_of_its_element": {"Gd 5d": 0.002, "Gd 4f": 0.0, "As 4s": 0.001, "As 4p": 0.003, "S 3p": 0.0}}, "ground_state": {"method": "r²SCAN", "program": "our DFT code", "energy_above_hull_meV_per_atom": 0, "magnetic_order": "antiferromagnetic"}, "notes_on_the_results": {"notes": ["Part of Gd 5d lies far down, among the s bands, which pull its lower mark down to −12.3 eV, and can pull its centre too, which comes out at −4.13 eV, so neither is given as a value.", "Part of As 4p lies far down, among the s bands, which pull its lower mark down to −7.9 eV, and can pull its centre too, which comes out at −3.25 eV, so neither is given as a value.", "Within 1.5 eV of the Fermi level the density of states, per eV and atom and averaged over about 0.1 eV, is highest (0.60) at the lower end of that range. Unaveraged, it is under 0.002, as in a gap or a very light band, from about −0.17 to +0.13 eV.", "The remaining notes are on the crystal's structure and ground state.", "In rougher runs, whose k-points may differ, another magnetic order has nearly the lowest one's energy, and a gap in r²SCAN that is about 0.6 eV wider.", "The ground state's bands, in r²SCAN, touch or overlap only slightly, and that functional can close a real gap."]}, "run_times": {"this_property": ["Our DFT code, r²SCAN single point with density of states (24 atoms, 96 k-points, 612-point k-mesh for the density of states, spin-polarised): 5.0 min on 16 vCPUs (AMD EPYC)."]}}